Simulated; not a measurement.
{"formula": "NbOBr2", "space_group": "C2", "property": "electric field gradients and quadrupole couplings", "method": {"name": "r²SCAN+rVV10", "program": "dft", "known_error": "In our tests on 74 crystals, 83 quadrupole couplings of various elements lay typically 10% from the measured ones, and within 25% four times in five, though small ones can be far off."}, "notes": ["The gradients are for atoms at rest. Vzz is the tensor's principal value of largest size. A coupling is the size of eQVzz/h, for the isotope's tabulated quadrupole moment Q (Stone, IAEA, INDC(NDS)-0833, 2021). A site's number counts its element's sites in the structure's order."], "caution": "The crystal's structure or ground state is in some doubt; see the notes after the results.", "structure": {"cell": {"a": 13.946, "b": 3.874, "c": 7.015, "beta": 105.41}, "sites": [["Nb", "4c", 0.0004, 0, 0.2858], ["O", "4c", 0.001, 0.5308, 0.2789], ["Br", "4c", 0.1323, 0.0418, 0.0688], ["Br", "4c", 0.1557, 0.0362, 0.584]], "relaxed_in": "r²SCAN+rVV10", "starting_structure": "a calculated one from the Materials Project"}, "values": {"sites": {"Nb": {"Vzz_1e21_V_per_m2": -18.0, "asymmetry": 0.15, "isotope": "93Nb", "quadrupole_coupling_size_MHz": 140, "highest_NQR_line_MHz": 23.2}, "O": {"Vzz_1e21_V_per_m2": -2.43, "asymmetry": 0.13, "isotope": "17O", "quadrupole_coupling_size_MHz": 1.51, "highest_NQR_line_MHz": 0.45}, "Br1": {"Vzz_1e21_V_per_m2": -20.6, "asymmetry": 0.51, "Vzz_axis": "along b", "isotope": "79Br", "quadrupole_coupling_size_MHz": 154, "highest_NQR_line_MHz": 80.0}, "Br2": {"Vzz_1e21_V_per_m2": -20.5, "asymmetry": 0.15, "Vzz_axis": "along b", "isotope": "79Br", "quadrupole_coupling_size_MHz": 153, "highest_NQR_line_MHz": 77.0}}}, "ground_state": {"method": "r²SCAN+rVV10", "program": "dft", "energy_above_hull_meV_per_atom": 0, "magnetic_order": "none"}, "notes_on_the_results": {"notes": ["By Löwdin's projections, Br1's p orbital along the axis of Vzz holds 1.89 electrons, and the two across it 1.72 each on average; Br2's p orbital along the axis of Vzz holds 1.85 electrons, and the two across it 1.67 each on average. These counts move charge from anions to cations, so they compare only between sites with like neighbours, and to about 0.03 electron. In our tests an imbalance of under 0.2 electron followed the gradient poorly.", "The remaining notes are on the crystal's structure and ground state.", "At its size, the gap in r²SCAN+rVV10 is typically 20 to 40% too narrow, by our tests, and can be under half the real one."]}, "run_times": {"this_property": ["r²SCAN+rVV10 single point with electric field gradients (8 atoms, 240 k-points): 18 s on 4 vCPUs (AMD EPYC).", "r²SCAN+rVV10 single point (8 atoms, 240 k-points): 27 s on 4 vCPUs (AMD EPYC).", "Together these used 3.0 vCPU-minutes."]}}